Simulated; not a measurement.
{"formula": "ZnSiN2", "space_group": "Pna2_1", "property": "point defect", "of": {"defect": "interstitial H"}, "method": {"name": "HSE06 supercell at one k-point, with the atoms relaxed from where r²SCAN left them after a search in PBEsol, and corrected for its size, with r²SCAN's changes of energy in a larger supercell of 160 atoms", "program": "VASP 6.6.1, with our DFT code for the band gap and the permittivities, and pydefect 0.10.1 for the correction", "known_error": "Hydrogen's levels were 0.09 eV from measured ones on average in eight semiconductors, though in wide gaps it came out deep where a shallow state is also seen; those tests had no larger supercell and no relaxation in the hybrid."}, "notes": ["Charges from +1 to −1 were calculated, in a supercell of 64 atoms whose images lie 9.6 Å apart. There, at one mean-value k-point, away from Γ, VASP relaxed 29 defect structures with PBEsol, and then, with r²SCAN, the best at each charge that the defect held. A relaxation stops, often at its first step in the second functional, once it is predicted to gain under 4 meV more in the first or 8 meV in the second, and that gain is counted. One that runs out of steps may have up to 50 meV left. The size correction (after Kumagai and Oba) uses a static permittivity of 9.0 to 9.8 by axis.", "VASP then relaxed the perfect cell and four of the defect's structures in HSE06, on the same lattice. The perfect cell's atoms moved by up to 0.01 Å, which gained 0.01 eV, and the defect's structures were given the same moves beforehand. The valence-band top is the perfect cell's highest level, moved by r²SCAN's step from its k-point to the true top. The gap of 4.83 eV is HSE06's by our DFT code on r²SCAN's structure, less the 0.02 eV by which relaxing narrowed it at the cell's k-point.", "Only its likeliest places were calculated, so a lower one may have been missed. Only the nearest neighbours are listed, so longer bonds may be left out.", "The remaining notes are on the crystal's structure and ground state.", "The gap in r²SCAN is typically 20 to 30% too narrow, by our tests."], "caution": "Some of these results are doubtful; see the notes after them.", "structure": {"cell": {"a": 5.235, "b": 6.254, "c": 5.022}, "sites": [["Zn", "4a", 0.0836, 0.1245, 0], ["Si", "4a", 0.0727, 0.6251, 0.001], ["N", "4a", 0.0555, 0.5988, 0.3469], ["N", "4a", 0.1077, 0.1519, 0.4055]], "relaxed_in": "r²SCAN", "starting_structure": "a calculated one from the Materials Project"}, "values": {"host_band_gap_eV": 4.83, "stable_charges": [1, -1], "transition_levels": [{"charges": "+1/-1", "above_valence_band_eV": 3.49, "below_conduction_band_eV": 1.34}]}, "ground_state": {"method": "r²SCAN", "program": "our DFT code", "energy_above_hull_meV_per_atom": 0, "magnetic_order": "none"}, "notes_on_the_results": {"notes": ["With r²SCAN, VASP also relaxed the states that are stable or nearly so in a larger supercell, of 160 atoms whose images lie 12.5 Å apart, and corrected them likewise. That changed their energies by −0.01 eV at +1, 0.00 eV at 0 and +0.01 eV at −1. HSE06 wasn't run in that cell, and its energies at those charges are given the same changes.", "As the Fermi level rises through the gap, the defect's charge goes from +1 to −1. (+1/−1) lies 3.49 eV above the valence-band top and 1.34 eV below the conduction-band bottom. It takes more than one electron at once (negative U), and there the charge 0 lies 0.94 eV higher.", "Counting from the valence-band top, the study from r²SCAN's energies, in HSE06's gap of 4.85 eV on r²SCAN's structure, has (+1/−1) at 3.49 eV.", "At a charge of +1, it has 1 N at 1.02 Å. At a charge of −1, it has 2 Si at 1.64 to 1.85 Å and 1 Zn at 1.85 Å.", "The defect's own relaxation in HSE06 gained 0.01 eV at +1, 0.01 eV at 0 and 0.00 eV at −1.", "From H₂ gas at 1000 K and 1 bar, whatever else that would form, H⁺ costs −0.58 eV with the Fermi level at the valence-band top.", "HSE06 often makes so wide a gap too narrow, by a few tenths of an eV or, in the widest, by over 2 eV, so levels may lie further from one edge or both than is given, and one just inside the true gap may be missed."]}, "run_times": {"this_property": ["Our DFT code, r²SCAN single point (16 atoms, 72 k-points): 8 s on 4 vCPUs (Intel Xeon 6975P-C).", "Our DFT code, HSE06 single point with band energies (16 atoms, 36 k-points, bands at 8 k-points): 66 s on 16 vCPUs (AMD EPYC).", "Our DFT code, r²SCAN single point with band energies (16 atoms, 108 k-points, bands at 4 k-points): 10 s on 4 vCPUs (AMD EPYC).", "Our DFT code, r²SCAN DFPT Γ-point phonons, permittivity and Born charges with their ground state (16 atoms, 72 k-points, further k-points of its own for the field's response): 4 s on one H100 GPU.", "pydefect, finite-size charge corrections, 37 runs: 1 to 4 s each on 4 vCPUs, summing to 83 s.", "Its runs, timed or not, include those on the perfect crystal, and the semilocal search for the defect's structures."]}}